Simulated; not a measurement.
{"formula": "ZnGaF6", "space_group": "R-3", "property": "band gap and magnetic moments under pressure", "method": {"name": "r²SCAN, from cells of slightly less and more volume with the shape and atoms relaxed, at 0 K", "program": "dft", "known_error": "In our tests of r²SCAN on nine mostly stiff crystals without moments, the gap's dE/d ln V was on average 1.0 eV from the measured one and its dE/dP 7 meV per GPa, though a soft crystal's error per GPa can be many times that, and those tests say nothing of a magnet's slopes."}, "notes": ["The remaining notes are on the crystal's structure and ground state.", "By the formula's charges, its anions' p bands have holes, which r²SCAN tends to spread too far. A real crystal would probably trap those, on single anions or between two, and so have a wider gap.", "r²SCAN can choose the wrong magnetic order, or give one to a crystal that really has none."], "caution": "Some of these results are doubtful; see the notes after them.", "structure": {"cell": {"a": 4.935, "c": 13.279}, "sites": [["Zn", "3a", 0, 0, 0], ["Ga", "3b", 0, 0, 0.5], ["F", "18f", 0.0046, 0.3711, 0.2486]], "relaxed_in": "r²SCAN", "starting_structure": "a calculated one from the Alexandria database"}, "values": {"gap_slope_with_pressure_meV_per_GPa": -9.4, "gap_slope_with_log_volume_eV": 0.32, "least_direct_gap_slope_with_log_volume_eV": 0.83, "log_moment_slope_with_log_volume": 0.02, "hydrostatic_bulk_modulus_GPa": 33.6}, "ground_state": {"method": "r²SCAN", "program": "dft", "energy_above_hull_meV_per_atom": 82, "band_gap_eV": 0.09, "magnetic_order": "ferromagnetic", "kind_of_order_is_decided_in_this_method": false}, "notes_on_the_results": {"notes": ["With 1% less and more volume (steps of 0.01 in ln V), and the shape and atoms relaxed, in the same magnetic order, the pressure changes by +0.34 and −0.33 GPa, which is a bulk modulus of 33.6 GPa. Each 1% of volume changes a by 0.51% and c by −0.01%.", "The r²SCAN gap changes by −3 meV when squeezed and by +3 meV when stretched, so dE/d ln V is 0.32 eV and dE/dP is −9.4 meV per GPa.", "The least direct gap changes by −8 meV when squeezed and by +8 meV when stretched, so its dE/d ln V is 0.83 eV and its dE/dP is −24.6 meV per GPa.", "The integral of the spin density's size, which is 0.14 μB per atom, changes by −0.02% when squeezed and by +0.02% when stretched, so d ln m/d ln V is 0.02. The net moment doesn't change.", "A slope of under 1 eV in the volume is within the method's error, so even its sign is unsure.", "The remaining notes are on the crystal's structure and ground state.", "The magnetic order is undecided, since the lowest states are too close to rank with confidence.", "A distortion to a lower symmetry strains the crystal by up to 2.9% and shifts atoms by up to 0.05 Å, which is averaged out in the structure that is given."]}, "run_times": {"this_property": ["r²SCAN relaxation in a fixed cell, 9 runs (32 atoms, 280 k-points, spin-polarised): from 3.4 min (5 steps) to 11 min (6 steps) on 16 vCPUs, summing to 65 min.", "r²SCAN single point, 3 runs (8 atoms, 900 k-points, spin-polarised): 27 to 30 s each on 16 vCPUs (Intel Xeon), summing to 86 s.", "r²SCAN single point with band energies, 6 runs (8 atoms, 900 k-points, spin-polarised): from 15 s (bands at 565 k-points) to 45 s (bands at 564 k-points) on 16 vCPUs, summing to 2.1 min.", "Together these used 18 vCPU-hours."]}}